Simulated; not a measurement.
{"material": "amorphous SiO₂/largely crystalline HfO₂ with an oxide layer of 50% Ba and 50% Po", "family": "dipole layers between amorphous silica and largely crystalline hafnia", "design": {"dopant": "Ba", "codopant": "Po", "share": 50}, "added_cations_1e14_per_cm2": {"Ba": 3.63, "Po": 3.63}, "method": "Learned potentials made this structure. NEP89 quenched the two films, and PET-MAD relaxed them, and then, with every mass set to 25 u, melted the middle of the stack at 5000 K, held it at 3200 K for 4.5 ps, cooled it to 1400 K in 9 ps and then to 100 K, and relaxed it. r²SCAN at 500 eV (PAW, Γ point, dipole correction) then relaxed it for up to 12 steps, towards 0.12 eV/Å. Atoms tagged 0 stayed where the potentials put them, and those tagged 2 moved as one body. The undoped stacks' and crystalline oxides' values were calculated beforehand in the DFT code, with the same PAW files. A threshold shift is the vacuum step of a blank, which is the same stack with a layer of HfO₂, less this stack's.", "check_against_measurements": "This method missed its check: for six elements, differences between mean shifts were 0.32 V off, where 0.25 was allowed and predicting no change gives 0.44. That supports a large change's direction, and not its size. The other quantities are unchecked. No measured shift was compared for Ba. No measured shift was compared for Po.", "limits": "There is no silicon channel, gate metal or fixed charge, and the layer was put at the interface by hand. The potentials have no explicit long-range electrostatics. PET-MAD's energies favour large dipoles more than r²SCAN's do, so it probably exaggerates differences between layers. The slab's free faces can set its gap. The melt's height is fixed by an assumed volume for each oxide, which the added thickness mostly repeats.", "note": "This is one small glass. Its step scatters from glass to glass by 0.6 to 1.2 V, depending on the layer, so only the mean of many is a prediction. A state's shares are as the DFT code divides it among the atoms, and another division would give other shares.", "zero_of_the_shifts": "The blank only adds HfO₂ to HfO₂, which should shift nothing, yet its vacuum step lies 0.26 ± 0.05 V from that of the stack with no layer, for an unknown cause. So the zero of these shifts is unsure by about that much, and those from the blank were mostly more negative than the measured ones.", "threshold_shift_of_all_cells_V": {"mean": -1.152, "standard_error": 0.073, "cells": 127, "mean_from_the_stack_with_no_layer": -0.888}, "r2SCAN": {"vacuum_step_hafnia_less_silica_eV": 1.092, "slab_gap_eV": 2.009, "highest_filled_state_shares": {"Si": 0.0, "O": 0.96, "Hf": 0.04, "Ba": 0.0, "Po": 0.0}, "lowest_empty_state_shares": {"Si": 0.05, "O": 0.46, "Hf": 0.0, "Ba": 0.01, "Po": 0.48}, "threshold_shift_V": -2.333, "largest_force_left_eV_per_angstrom": 0.09, "dopants": {"Ba": {"effective_coordination_number": 5.56, "oxygen_bond_angstrom": 2.754, "share_of_its_oxygens_on_Si": 0.7, "share_of_its_oxygens_on_Hf": 0.4}, "Po": {"effective_coordination_number": 3.18, "oxygen_bond_angstrom": 2.026, "share_of_its_oxygens_on_Si": 0.31, "share_of_its_oxygens_on_Hf": 0.46}}, "Si_O_Si_bridges": 40, "oxygens_on_one_Si": 16, "O_O_bonds": 0}, "structure_from_the_learned_potentials": {"cell_angstrom": [10.5, 10.5, 30.0], "elements": "Si Si O O O O Si Si O Si Si Si O O Si O O O O O Si Si Si O Si Si O O Si Si O Si O O O O O Si Si O O O O O O O O O O O Si O Si O O O Si O O O Si O O O O O O O O Si Si O O O O O Hf Hf Hf O O O Hf O O O O O Hf O Hf O Hf O O O O Hf O O Hf O Hf Hf Hf O O Hf Hf O Hf O O O O O Hf O O O O O Hf Hf Hf O Hf O Hf O O O O O O Hf O O O O O Hf O Hf O O O O O O Ba Po Po Ba O Ba O O O Ba O Po Po O", "tags": "11101110100010000010101010011111000100001110011001001010010111100110010111211111121212222121212112221222111211222212111221212112221111222222112111111111111111111111", "positions_angstrom": [[9.442, 5.003, 15.711], [8.18, 0.987, 9.343], [1.818, 6.034, 10.016], [2.651, 1.291, 7.382], [8.83, 3.582, 15.144], [9.343, 0.359, 10.248], [4.499, 9.1, 12.002], [8.625, 1.405, 6.273], [6.23, 0.593, 18.81], [2.862, 2.906, 7.313], [1.826, 6.92, 8.665], [10.411, 3.842, 6.223], [4.997, 2.29, 13.404], [6.499, 3.457, 7.546], [7.624, 4.631, 7.59], [4.256, 3.054, 6.391], [7.015, 5.874, 6.766], [8.949, 10.359, 5.85], [7.341, 7.686, 10.153], [7.37, 8.236, 5.724], [0.198, 0.431, 11.138], [3.783, 0.12, 7.42], [4.246, 4.204, 9.907], [3.461, 9.398, 6.388], [4.596, 0.546, 19.071], [7.291, 8.768, 8.931], [8.755, 1.414, 7.916], [0.573, 4.847, 15.526], [8.555, 7.82, 15.014], [8.41, 3.75, 10.124], [9.902, 8.647, 15.393], [2.134, 5.494, 11.553], [2.096, 7.242, 5.519], [6.136, 8.044, 8.04], [7.091, 1.838, 5.786], [0.846, 4.545, 11.947], [9.135, 4.276, 7.136], [0.604, 6.722, 6.007], [6.324, 7.329, 6.577], [3.176, 3.6, 8.771], [0.272, 1.941, 11.888], [3.704, 5.05, 15.086], [7.613, 2.352, 10.005], [7.843, 4.937, 9.154], [9.776, 2.42, 5.641], [5.275, 0.004, 11.503], [1.538, 8.446, 9.231], [1.421, 3.504, 6.806], [3.222, 7.095, 7.842], [8.795, 3.917, 11.747], [3.409, 7.758, 6.364], [8.639, 8.682, 7.971], [6.091, 6.605, 10.67], [4.869, 7.239, 5.855], [3.019, 9.268, 11.326], [10.0, 7.893, 5.742], [8.78, 8.806, 6.323], [0.135, 9.826, 12.255], [7.026, 10.352, 9.178], [6.776, 5.771, 11.815], [10.365, 3.429, 11.391], [5.158, 5.56, 9.689], [10.028, 3.476, 9.787], [5.224, 0.85, 7.195], [3.758, 9.966, 8.881], [0.792, 7.633, 19.069], [3.372, 4.453, 11.279], [0.204, 5.249, 5.386], [0.657, 6.54, 7.624], [2.464, 9.62, 9.855], [5.748, 2.313, 6.674], [8.972, 6.23, 14.694], [2.29, 6.516, 12.735], [3.358, 4.498, 19.9], [7.916, 2.512, 24.609], [9.059, 9.781, 20.841], [7.222, 6.47, 17.856], [4.883, 4.272, 16.742], [5.135, 7.978, 20.406], [8.878, 5.301, 17.177], [1.489, 0.405, 10.115], [2.666, 6.017, 24.602], [9.424, 9.271, 17.375], [10.358, 2.515, 24.551], [4.056, 9.88, 20.096], [7.918, 6.011, 24.604], [2.66, 9.516, 24.606], [10.312, 7.768, 22.595], [9.063, 7.764, 24.181], [6.028, 2.904, 15.807], [6.476, 9.512, 23.081], [8.918, 5.882, 20.309], [9.064, 0.761, 24.183], [2.598, 6.183, 17.301], [7.589, 4.259, 22.792], [6.055, 5.893, 16.309], [5.938, 7.695, 18.673], [3.81, 0.763, 24.182], [5.062, 0.762, 22.597], [7.591, 0.76, 22.795], [5.295, 4.093, 20.372], [5.063, 7.761, 22.594], [3.81, 7.765, 24.178], [3.812, 4.264, 24.183], [7.478, 0.62, 20.403], [6.455, 9.491, 21.004], [9.083, 2.419, 20.215], [1.227, 6.017, 23.075], [9.823, 7.719, 20.438], [8.695, 7.984, 18.718], [6.476, 6.011, 23.08], [7.59, 7.763, 22.793], [5.062, 4.262, 22.598], [10.314, 0.763, 22.596], [1.606, 0.904, 19.155], [10.359, 6.016, 24.548], [2.056, 6.027, 19.268], [8.376, 0.358, 16.408], [1.067, 2.594, 20.979], [2.34, 7.767, 22.787], [2.341, 0.766, 22.79], [0.834, 9.568, 17.5], [6.475, 2.509, 23.082], [2.185, 9.369, 19.024], [1.224, 9.517, 23.076], [6.492, 2.482, 20.966], [2.347, 2.801, 18.99], [10.354, 9.517, 24.551], [1.227, 2.515, 23.078], [2.665, 2.516, 24.607], [4.184, 2.054, 19.605], [5.891, 5.991, 20.922], [9.113, 0.444, 18.787], [7.806, 8.285, 13.692], [5.101, 9.512, 24.549], [9.063, 4.26, 24.179], [5.107, 2.512, 24.555], [5.109, 6.016, 24.554], [7.912, 9.512, 24.614], [2.341, 4.265, 22.792], [5.973, 4.552, 18.504], [10.065, 4.261, 20.522], [10.313, 4.261, 22.593], [0.046, 0.796, 20.459], [3.278, 3.276, 17.331], [4.551, 9.012, 13.585], [5.112, 2.88, 10.368], [5.06, 7.739, 11.272], [3.823, 10.493, 17.736], [3.278, 7.557, 19.728], [5.564, 6.654, 13.895], [7.018, 3.186, 13.984], [4.138, 1.694, 11.755], [5.751, 10.435, 15.788], [7.706, 1.392, 13.837], [10.201, 0.757, 14.513], [0.843, 4.296, 18.942], [7.687, 7.992, 16.385], [0.926, 5.955, 21.006], [9.487, 7.466, 11.98], [0.1, 2.133, 16.91], [2.09, 6.219, 15.352], [8.766, 2.116, 17.517], [1.132, 9.516, 20.84]]}, "structure_after_r2SCAN": {"cell_angstrom": [10.5, 10.5, 30.0], "elements": "Si Si O O O O Si Si O Si Si Si O O Si O O O O O Si Si Si O Si Si O O Si Si O Si O O O O O Si Si O O O O O O O O O O O Si O Si O O O Si O O O Si O O O O O O O O Si Si O O O O O Hf Hf Hf O O O Hf O O O O O Hf O Hf O Hf O O O O Hf O O Hf O Hf Hf Hf O O Hf Hf O Hf O O O O O Hf O O O O O Hf Hf Hf O Hf O Hf O O O O O O Hf O O O O O Hf O Hf O O O O O O Ba Po Po Ba O Ba O O O Ba O Po Po O", "tags": "11101110100010000010101010011111000100001110011001001010010111100110010111211111121212222121212112221222111211222212111221212112221111222222112111111111111111111111", "positions_angstrom": [[9.621, 4.709, 15.63], [8.19, 0.981, 9.354], [1.822, 5.976, 9.959], [2.651, 1.291, 7.382], [9.081, 3.272, 15.035], [9.367, 0.32, 10.214], [4.575, 9.047, 11.974], [8.625, 1.405, 6.273], [6.306, 0.242, 18.632], [2.862, 2.906, 7.313], [1.826, 6.92, 8.665], [10.411, 3.842, 6.223], [5.134, 2.305, 13.226], [6.499, 3.457, 7.546], [7.624, 4.631, 7.59], [4.256, 3.054, 6.391], [7.015, 5.874, 6.766], [8.949, 10.359, 5.85], [7.368, 7.656, 10.121], [7.37, 8.236, 5.724], [0.21, 0.41, 11.12], [3.783, 0.12, 7.42], [4.295, 4.206, 9.867], [3.461, 9.398, 6.388], [4.664, 0.215, 18.887], [7.291, 8.768, 8.931], [8.755, 1.414, 7.916], [0.761, 4.608, 15.496], [8.693, 7.496, 14.898], [8.423, 3.761, 10.14], [10.037, 8.342, 15.221], [2.179, 5.472, 11.506], [2.096, 7.242, 5.519], [6.136, 8.044, 8.04], [7.091, 1.838, 5.786], [0.96, 4.441, 11.886], [9.135, 4.276, 7.136], [0.604, 6.722, 6.007], [6.324, 7.329, 6.577], [3.176, 3.6, 8.771], [0.273, 1.905, 11.857], [3.794, 4.834, 14.896], [7.642, 2.347, 10.027], [7.843, 4.937, 9.154], [9.776, 2.42, 5.641], [5.348, -0.049, 11.466], [1.552, 8.43, 9.262], [1.421, 3.504, 6.806], [3.222, 7.095, 7.842], [8.862, 3.935, 11.74], [3.409, 7.758, 6.364], [8.639, 8.682, 7.971], [6.113, 6.561, 10.601], [4.869, 7.239, 5.855], [3.075, 9.277, 11.334], [10.0, 7.893, 5.742], [8.78, 8.806, 6.323], [0.205, 9.784, 12.213], [7.026, 10.352, 9.178], [6.737, 5.623, 11.691], [10.403, 3.396, 11.358], [5.178, 5.559, 9.558], [10.031, 3.458, 9.756], [5.224, 0.85, 7.195], [3.758, 9.966, 8.881], [0.884, 7.287, 18.843], [3.471, 4.501, 11.251], [0.204, 5.249, 5.386], [0.657, 6.54, 7.624], [2.485, 9.61, 9.877], [5.748, 2.313, 6.674], [9.141, 5.916, 14.595], [2.212, 6.54, 12.647], [3.429, 4.134, 19.718], [7.985, 2.166, 24.458], [9.124, 9.437, 20.744], [7.346, 6.146, 17.78], [4.968, 4.015, 16.644], [5.209, 7.609, 20.269], [9.001, 4.974, 17.077], [1.509, 0.395, 10.102], [2.735, 5.671, 24.451], [9.542, 8.96, 17.231], [10.426, 2.169, 24.4], [4.14, 9.548, 19.912], [7.987, 5.665, 24.453], [2.728, 9.17, 24.455], [10.38, 7.422, 22.444], [9.131, 7.418, 24.03], [6.147, 2.611, 15.745], [6.544, 9.166, 22.93], [9.003, 5.577, 20.116], [9.132, 0.415, 24.032], [2.91, 5.857, 17.209], [7.657, 3.913, 22.641], [6.221, 5.562, 16.158], [6.007, 7.346, 18.514], [3.878, 0.417, 24.031], [5.13, 0.416, 22.446], [7.66, 0.414, 22.644], [5.349, 3.73, 20.241], [5.131, 7.415, 22.444], [3.878, 7.419, 24.028], [3.881, 3.918, 24.032], [7.516, 0.218, 20.268], [6.512, 9.125, 20.838], [9.205, 2.193, 19.838], [1.295, 5.671, 22.924], [9.943, 7.425, 20.288], [8.781, 7.689, 18.587], [6.545, 5.665, 22.929], [7.658, 7.418, 22.642], [5.13, 3.917, 22.447], [10.382, 0.417, 22.445], [1.733, 0.534, 19.072], [10.427, 5.67, 24.398], [2.162, 5.7, 19.15], [8.622, 0.108, 16.297], [1.097, 2.261, 20.814], [2.408, 7.422, 22.636], [2.41, 0.421, 22.639], [0.953, 9.288, 17.302], [6.544, 2.163, 22.931], [2.285, 9.034, 18.858], [1.292, 9.171, 22.925], [6.585, 2.122, 20.792], [2.371, 2.463, 18.732], [10.422, 9.171, 24.4], [1.295, 2.17, 22.927], [2.733, 2.17, 24.456], [4.244, 1.732, 19.368], [5.959, 5.638, 20.755], [9.192, 0.081, 18.696], [7.925, 7.952, 13.579], [5.169, 9.166, 24.398], [9.132, 3.915, 24.028], [5.175, 2.166, 24.404], [5.177, 5.67, 24.404], [7.98, 9.167, 24.463], [2.409, 3.92, 22.641], [6.055, 4.242, 18.373], [10.176, 3.988, 20.373], [10.381, 3.916, 22.442], [0.144, 0.445, 20.331], [3.341, 2.961, 17.099], [4.66, 8.918, 13.545], [5.138, 2.851, 10.259], [5.076, 7.691, 11.19], [3.905, 10.159, 17.546], [3.351, 7.236, 19.628], [5.663, 6.517, 13.855], [7.211, 2.951, 14.015], [4.249, 1.647, 11.666], [5.978, 10.208, 15.746], [7.82, 1.16, 13.744], [10.49, 0.589, 14.615], [0.944, 4.024, 18.789], [7.825, 7.678, 16.261], [1.008, 5.657, 20.852], [9.729, 7.417, 11.946], [0.332, 1.914, 17.076], [2.241, 5.981, 15.345], [8.96, 1.845, 17.581], [1.16, 9.126, 20.656]]}, "run_times": ["melt and quench of 2 cells with the learned potential PET-MAD, 64 runs (164 atoms): 2,503 to 6,316 s each on 4 vCPUs (AMD EPYC, Intel Xeon).", "r²SCAN relaxation, 127 runs (164 atoms): 469 to 2,619 s each on 16 vCPUs (AMD EPYC, Intel Xeon).", "HSE06 single point, 4 runs (164 atoms): 750 to 1,124 s each on 16 vCPUs (AMD EPYC, Intel Xeon)."]}